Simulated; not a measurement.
{"series": "Ru through openings in monolayer 1H-WS₂", "what_changes": "the opening", "about": "These values are gathered from the members' own records, and the series may have further members that aren't given here. A pair of members is compared in the methods that have both. The methods disagree on it if two put it in opposite orders, each by more than any stated margin, and it's otherwise too close to tell if one is within that margin. Signs are counted likewise. A percentage is null where the mean size is within the margin. Agreement between methods doesn't show that they're right.", "quantities": [{"quantity": "the barrier for one neutral atom to pass through, from where it lands on the upper face (0 where it falls into the opening; a low one can hide a deep trap, as it leaves out the energy to get away), in eV", "methods_and_checks": ["Plane-wave PAW DFT in our DFT code, on a neutral, free-standing sheet. r²SCAN+rVV10 (in TaS₂ and NbS₂, rev-vdW-DF2) relaxed the minima and paths, which the learned potential PET-MAD-S 1.6 proposed, and the other functionals are single points at its structures. The barriers are unchecked, as we found no measured one for a metal's passage through a known opening. Against related measurements, mostly on supported sheets or bulk crystals, r²SCAN+rVV10 missed two of our marks. Taking a top under the free atom's energy plus 0.3 eV as passable, it gave 4 of 5 reported outcomes (3 of them inferred with DFT's help), but not the only one that was blocked, Au at bilayer silica. For K on graphene it gave a binding 46% (0.46 eV) stronger, and a height just over 7% lower, than those on graphite, against marks of 25% and 7%. It met our marks on 6 bond lengths in graphene's holes (1.2% off on average; 4 are EXAFS fits of N-doped carbon powders) and on adatoms' sites and magnetism (5 of 6 right, but not Co's site). The search can miss a lower path or minimum. A second one, with other random starts and twice the effort, moved 5 of 58 random cases' barriers by over 0.1 eV: one down by 0.4 eV (53%), and four up by 8 to 14%. Another learned potential led DFT to a barrier over 0.1 eV lower in 2 of 27 (by 4 to 5%), and to such a deeper minimum in 1 of 28 (by 7% of its binding). Cells about twice as large moved 10 barriers by 0.05 eV on average (1.5% of their mean, but 45% of the smallest), and their binding energies by up to 7%, though the cases that depend most on the k-mesh weren't among them. In 4 cases VASP, on the same structures, differed by up to 0.02 eV in the barrier (at most 8%) and up to 0.13 eV in the binding energy (29% of that one)."]}, {"quantity": "the atom's binding energy in the deepest minimum that was found at the opening with the sheet's atoms in their places, from the free atom (positive where it binds), in eV", "methods_and_checks": ["Plane-wave PAW DFT in our DFT code, on a neutral, free-standing sheet. r²SCAN+rVV10 (in TaS₂ and NbS₂, rev-vdW-DF2) relaxed the minima and paths, which the learned potential PET-MAD-S 1.6 proposed, and the other functionals are single points at its structures. The barriers are unchecked, as we found no measured one for a metal's passage through a known opening. Against related measurements, mostly on supported sheets or bulk crystals, r²SCAN+rVV10 missed two of our marks. Taking a top under the free atom's energy plus 0.3 eV as passable, it gave 4 of 5 reported outcomes (3 of them inferred with DFT's help), but not the only one that was blocked, Au at bilayer silica. For K on graphene it gave a binding 46% (0.46 eV) stronger, and a height just over 7% lower, than those on graphite, against marks of 25% and 7%. It met our marks on 6 bond lengths in graphene's holes (1.2% off on average; 4 are EXAFS fits of N-doped carbon powders) and on adatoms' sites and magnetism (5 of 6 right, but not Co's site). The search can miss a lower path or minimum. A second one, with other random starts and twice the effort, moved 5 of 58 random cases' barriers by over 0.1 eV: one down by 0.4 eV (53%), and four up by 8 to 14%. Another learned potential led DFT to a barrier over 0.1 eV lower in 2 of 27 (by 4 to 5%), and to such a deeper minimum in 1 of 28 (by 7% of its binding). Cells about twice as large moved 10 barriers by 0.05 eV on average (1.5% of their mean, but 45% of the smallest), and their binding energies by up to 7%, though the cases that depend most on the k-mesh weren't among them. In 4 cases VASP, on the same structures, differed by up to 0.02 eV in the barrier (at most 8%) and up to 0.13 eV in the binding energy (29% of that one)."], "members": [{"member": "O in place of one S of the upper face", "r²SCAN+rVV10": 2.53, "HSE06+rVV10": 2.22, "rev-vdW-DF2": 2.87, "RPBE": 1.94}, {"member": "no defect", "r²SCAN+rVV10": 2.53, "HSE06+rVV10": 2.23, "rev-vdW-DF2": 2.87, "RPBE": 1.93}, {"member": "one S vacancy in the upper face", "r²SCAN+rVV10": 4.87, "HSE06+rVV10": 4.7, "rev-vdW-DF2": 4.98, "RPBE": 3.93}, {"member": "one W vacancy", "r²SCAN+rVV10": 10.43, "HSE06+rVV10": 10.58, "rev-vdW-DF2": 10.62, "RPBE": 9.29}, {"member": "two S vacancies, one in each face and as close as they can be", "note": "The program couldn't confirm that the top is a first-order saddle.", "r²SCAN+rVV10": 4.66, "HSE06+rVV10": 4.49, "rev-vdW-DF2": 4.79, "RPBE": 3.77}, {"member": "two neighbouring S vacancies in the upper face", "r²SCAN+rVV10": 5.11, "HSE06+rVV10": 4.85, "rev-vdW-DF2": 5.29, "RPBE": 4.25}, {"member": "a vacancy of one W and three of its S neighbours (cut from the upper face)", "r²SCAN+rVV10": 7.46, "HSE06+rVV10": 7.08, "rev-vdW-DF2": 7.92, "RPBE": 6.89}, {"member": "two neighbouring empty S columns", "r²SCAN+rVV10": 5.0, "HSE06+rVV10": 4.81, "rev-vdW-DF2": 5.15, "RPBE": 4.13}, {"member": "a vacancy of one W and all its six S neighbours", "r²SCAN+rVV10": 7.44, "HSE06+rVV10": 6.77, "rev-vdW-DF2": 7.93, "RPBE": 7.01}], "agreement": {"margin": 0.1, "all methods": {"on_each_member's_sign": {"agree": 9, "disagree": 0}, "on_each_pair's_order": {"agree": 33, "disagree": 1, "too_close_to_tell": 2}}, "HSE06+rVV10 against r²SCAN+rVV10": {"on_each_member's_sign": {"agree": 9, "disagree": 0}, "on_each_pair's_order": {"agree": 33, "disagree": 0, "too_close_to_tell": 3}, "mean_difference": -0.256, "mean_absolute_difference_as_percent_of_the_mean_size": 5.2, "mean_absolute_difference_in_changes_between_members_as_percent_of_their_mean_size": 8.2}, "rev-vdW-DF2 against r²SCAN+rVV10": {"on_each_member's_sign": {"agree": 9, "disagree": 0}, "on_each_pair's_order": {"agree": 34, "disagree": 0, "too_close_to_tell": 2}, "mean_difference": 0.266, "mean_absolute_difference_as_percent_of_the_mean_size": 4.8, "mean_absolute_difference_in_changes_between_members_as_percent_of_their_mean_size": 5.8}, "RPBE against r²SCAN+rVV10": {"on_each_member's_sign": {"agree": 9, "disagree": 0}, "on_each_pair's_order": {"agree": 34, "disagree": 0, "too_close_to_tell": 2}, "mean_difference": -0.766, "mean_absolute_difference_as_percent_of_the_mean_size": 13.8, "mean_absolute_difference_in_changes_between_members_as_percent_of_their_mean_size": 9.2}}}]}